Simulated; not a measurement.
{"what": "The passage of one Ne atom from the gas through monolayer 1H-MoS₂ with one Mo vacancy.", "series": ["Gases through monolayer 1H-MoS₂ with one Mo vacancy (the gas changes)", "Ne through openings in monolayer 1H-MoS₂ (the opening changes)", "Ne through sheets with one metal vacancy (the sheet changes)"], "method": "Plane-wave PAW DFT in VASP 6.6.1, with Gaussian smearing of 0.01 eV, and a correction of the energy for the cell's dipole. Structures, and every value that names no other method, are from r²SCAN+rVV10 on Γ alone, at its own lattice constant. Structures, paths and vibrations are on quicker settings (450 eV, coarser grids and softer datasets), and the values under energies are single points at 500 eV. At each minimum and top the next lower total moment was tried too. So was the next higher, if the free guest and the empty sheet have that much, if moments were opposed, or if the gap for turning a spin was under 1.2 eV. Where a low-lying state had two or more unpaired electrons on separate atoms, one start with those opposed was tried as well. The values of HSE06+D3(BJ), rev-vdW-DF2, RPBE+D3(0) are single points at those structures, from r²SCAN+rVV10's lowest spin state and any of another total within 0.4 eV, and not their own minima or saddles. D3 is added by the library dftd3, with no three-body term. Each value under energies includes the change that r²SCAN+rVV10 gave on a shifted 2×2 k-mesh. The periodic cell is neutral, with one guest, and the sheet free-standing, with no substrate or field. Spin is collinear, with no spin–orbit coupling. Energies are static, with no zero-point or thermal terms, except where they say so.", "search": "The learned potential PET-MAD-S 1.6 proposed the structures. It relaxed the gas from 36 random places and turns within the sheet, each at a fixed height and within 2.0 Å of the defect's middle, and from ten above it. From 3 of the lowest of those in which the gas and the sheet stayed whole, it pulled the gas out to both sides, which gave 3 whole ways through. r²SCAN+rVV10 followed the lowest from end to end, by our own optimiser: each image was relaxed across the path, with a spring to its proposed place, and the saddles of any highest humps were then converged with no spring. A saddle's order was tested only in the gas's own vibrations. Minima were relaxed in r²SCAN+rVV10 with every atom free and the cell fixed. No way was tried on which the gas comes out in pieces or changes atoms with the sheet, and reactions weren't searched for, so a lower route or minimum may exist.", "lab_check": "This kind missed four of its five marks against measurements, in r²SCAN+rVV10, one of them only for want of two rates. The barriers out of bilayer silica's cage for Ar, Kr and Xe are 1% under, 11% over and 22% over those that we infer from release temperatures on Ru (Zhong et al., Adv. Funct. Mater. 29, 1806583), so their rise from Ar to Xe is 57% too steep. Ten wells on graphene are 19% deeper in all than values scaled from graphite's, and neon's twice as deep. Three wells' heights are within 4%. Of twelve measured limits on rates through perfect sheets, ten are met, and for two we have no rate. We found no measured barrier for a known vacancy, boundary or hole, so those are unchecked.", "known_errors": "The search can miss a lower path or minimum. Eight random cases were searched again, harder and from another seed: seven gave the same within 2 meV, and one a top 16% higher. In cells 1.8 times as large, three cases on graphene and h-BN had tops and wells within 7%. The other functionals are at the main one's lattice constant, so part of their spread is strain. In graphene and h-BN, RPBE gains about 0.8 eV for each Å by which the sheet's bonds lengthen in all, which can be most of a low barrier, and rev-vdW-DF2 a third of that. On the chalcogenides that turns the relaxations' noise into up to 0.01 eV, or all of helium's well. ", "definitions": "Energies count from the free, relaxed gas and the empty sheet, unless they say otherwise. The path runs from above the sheet to below it. A height is that of the gas's centre of mass over the sheet's middle plane, as that lies about the opening. A well is a minimum in which the gas is whole, and none of its atoms lies within 1.2 times their covalent radii's sum of one of the sheet's. A minimum that fails that test counts as bonded, but for a noble gas's. The energy that is simply called the well's is that of the lowest before the path's first hump, or where the faces are alike, of any deeper one after its last, whose mirror image would come first. One within the opening is any between the first and last humps, and can lie outside the sheet. The contacts are the shortest, and the tightest for the atoms' covalent radii, and needn't be whole shells. An element's widening is the mean move, away from the gas and within the sheet's plane, of its atom that is nearest to the gas and any up to 0.3 Å further.", "empty_sheet": {"cell": "Mo26S54", "lattice_constant_A": 3.176, "faces_are_alike": true, "widest_straight_channel_radius_to_the_nuclei_A": 1.91, "cell_moment_muB": 0, "gap_between_the_cells_levels_at_Γ_eV": {"r²SCAN+rVV10": 0.5, "HSE06+D3(BJ)": 0.9}, "about": "It was relaxed from the lowest form that an earlier search, in our DFT code, had found from starts near the plain cut. One whose atoms have hopped to other sites could be lower.", "largest_move_as_the_opening_relaxed_A": 0.08}, "free_gas": {"moment_muB": 0}, "energies": {"top_over_the_free_gas_eV": {"r²SCAN+rVV10": 2.37, "HSE06+D3(BJ)": 2.23, "rev-vdW-DF2": 2.39, "RPBE+D3(0)": 2.68}, "well_over_the_free_gas_eV": {"r²SCAN+rVV10": -0.053, "HSE06+D3(BJ)": -0.048, "rev-vdW-DF2": -0.035, "RPBE+D3(0)": -0.035}, "well_within_the_opening_over_the_free_gas_eV": {"r²SCAN+rVV10": 1.62, "HSE06+D3(BJ)": 1.61, "rev-vdW-DF2": 1.78, "RPBE+D3(0)": 1.96}, "top_over_the_well_eV": {"r²SCAN+rVV10": 2.43, "HSE06+D3(BJ)": 2.28, "rev-vdW-DF2": 2.43, "RPBE+D3(0)": 2.72}, "top_over_the_well_within_the_opening_eV": {"r²SCAN+rVV10": 0.75, "HSE06+D3(BJ)": 0.62, "rev-vdW-DF2": 0.62, "RPBE+D3(0)": 0.72}}, "agreement": {"top_over_the_free_gas": "The 4 functionals span 0.45 eV (19% of r²SCAN+rVV10's value), and agree on the sign.", "well_over_the_free_gas": "The 4 functionals span 0.018 eV (34% of r²SCAN+rVV10's value), and agree on the sign."}, "the_gas's_vibrations_per_cm": {"about": "Harmonic, with the sheet held still, and negative where imaginary. Those under about 100 are within the noise.", "at_the_top": [291, 339], "along_the_path": -150}, "what_zero_point_energy_would_add_to_the_top_eV": 0.039, "rates": {"about": "Passages a second through one opening, from the gas at 1 bar, by harmonic transition-state theory with no tunnelling: the prefactor times exp(−top/kT). The prefactor has the ideal gas's free energy, and its vibrations and zero-point energy, free and at the top, with the sheet held still and soft or imaginary modes taken as at least 50 cm⁻¹. It counts one saddle, however many alike there are, and assumes that the opening is empty, so it's rough, by a factor of ten or more. A method whose rate would exceed that at which the gas arrives at the channel is left out.", "at_25_C": {"the_gas's_entropy_J_per_mol_K": 146, "log10_of_arrivals_per_s": 8.6, "log10_of_the_prefactor_per_s": 5.8, "log10_of_the_rate_per_s": {"r²SCAN+rVV10": -34.3, "HSE06+D3(BJ)": -31.9, "rev-vdW-DF2": -34.6, "RPBE+D3(0)": -39.5}, "spread_in_decades": 7.6}, "at_400_C": {"the_gas's_entropy_J_per_mol_K": 163, "log10_of_arrivals_per_s": 8.4, "log10_of_the_prefactor_per_s": 6.0, "log10_of_the_rate_per_s": {"r²SCAN+rVV10": -11.7, "HSE06+D3(BJ)": -10.7, "rev-vdW-DF2": -11.9, "RPBE+D3(0)": -14.0}, "spread_in_decades": 3.4}}, "well_before_the_top": {"height_A": 4.5, "from_the_axis_A": 0.03, "closest_contacts_A": ["Ne to S 3.48", "Ne to S 3.51", "Ne to S 3.51"], "bader_charge_e": -0.01, "largest_move_of_a_sheet_atom_A": 0.0, "cell_moment_muB": 0, "gap_between_the_cells_levels_at_Γ_eV": {"r²SCAN+rVV10": 0.5, "HSE06+D3(BJ)": 0.9}}, "well_within_the_opening": {"height_A": 0.0, "from_the_axis_A": 0.0, "closest_contacts_A": ["Ne to S 2.66", "Ne to S 2.66", "Ne to S 2.66", "Ne to S 2.66", "Ne to S 2.66", "Ne to S 2.66"], "bader_charge_e": -0.1, "widening_A": {"S": 0.19}, "largest_move_of_a_sheet_atom_A": 0.2, "cell_moment_muB": 0, "gap_between_the_cells_levels_at_Γ_eV": {"r²SCAN+rVV10": 0.65, "HSE06+D3(BJ)": 1.1}}, "top_of_the_path": {"height_A": -1.58, "from_the_axis_A": 0.0, "closest_contacts_A": ["Ne to S 2.43", "Ne to S 2.43", "Ne to S 2.44"], "bader_charge_e": -0.06, "widening_A": {"S": 0.52}, "largest_move_of_a_sheet_atom_A": 0.58, "cell_moment_muB": 0, "gap_between_the_cells_levels_at_Γ_eV": {"r²SCAN+rVV10": 0.42, "HSE06+D3(BJ)": 0.85}, "energy_of_deforming_the_sheet_alone_eV": 1.19}, "path": {"about": "In r²SCAN+rVV10 on the quicker settings and the coarser mesh, with the smearing's entropy. Here energies count from the first image, in which the gas is already near the sheet, at about -0.05 eV from the free gas. The images include the saddles that were climbed. The others are only roughly relaxed, on springs, and can lie a few per cent over those. Of two humps that mirror each other only one was climbed. ", "images_height_A": [4.57, 4.05, 3.53, 3.03, 2.53, 2.02, 1.49, 0.96, 0.46, 0.0, -0.46, -0.96, -1.58, -2.02, -2.54, -3.04, -3.53, -4.05, -4.57], "images_eV": [0.0, 0.02, 0.23, 0.78, 1.56, 2.22, 2.41, 2.14, 1.8, 1.67, 1.8, 2.14, 2.41, 2.21, 1.56, 0.77, 0.22, 0.03, 0.0], "saddles": [{"height_A": -1.58, "eV": 2.41}]}, "structures": {"about": "Cartesian positions in Å, from r²SCAN+rVV10, of the guest and then of 24 of the sheet's atoms about its way.", "cell": [[14.29, 8.25, 0.0], [-14.29, 8.25, 0.0], [0.0, 0.0, 17.0]], "empty": ["Mo 3.17 -0.05 0.00", "S -3.14 1.81 1.55", "S -3.14 1.81 -1.55", "S 1.66 -0.96 1.57", "S 1.66 -0.96 -1.57", "Mo -1.54 2.77 0.00", "S 0.00 1.91 1.57", "S 0.00 1.92 -1.57", "S -1.59 4.62 1.55", "S -1.59 4.62 -1.55", "Mo 1.54 2.77 0.00", "S 3.14 1.81 1.55", "S 3.14 1.81 -1.55", "Mo -1.63 -2.72 0.00", "S 0.00 -3.62 1.55", "S 0.00 -3.62 -1.55", "Mo 1.63 -2.72 0.00", "S -3.20 -3.69 1.55", "S -3.20 -3.69 -1.55", "S -4.79 -0.93 1.55", "S -4.79 -0.93 -1.55", "Mo -3.17 -0.05 0.00", "S -1.66 -0.96 1.57", "S -1.66 -0.96 -1.57"], "well_before_the_top": ["Ne 0.03 -0.01 4.50", "Mo 3.17 -0.05 0.00", "S -3.14 1.81 1.55", "S -3.14 1.81 -1.55", "S 1.66 -0.96 1.57", "S 1.66 -0.96 -1.57", "Mo -1.54 2.77 0.00", "S 0.00 1.92 1.57", "S 0.00 1.92 -1.57", "S -1.59 4.62 1.55", "S -1.59 4.62 -1.55", "Mo 1.54 2.77 0.00", "S 3.14 1.81 1.55", "S 3.14 1.81 -1.55", "Mo -1.63 -2.72 0.00", "S 0.00 -3.62 1.55", "S 0.00 -3.62 -1.55", "Mo 1.63 -2.72 0.00", "S -3.20 -3.69 1.55", "S -3.20 -3.69 -1.55", "S -4.79 -0.93 1.55", "S -4.79 -0.93 -1.55", "Mo -3.17 -0.05 0.00", "S -1.66 -0.96 1.57", "S -1.66 -0.96 -1.57"], "well_within_the_opening": ["Ne 0.00 0.00 0.00", "Mo 3.24 -0.09 0.00", "S -3.12 1.80 1.54", "S -3.12 1.80 -1.54", "S 1.82 -1.05 1.63", "S 1.82 -1.05 -1.63", "Mo -1.54 2.85 0.00", "S 0.00 2.10 1.63", "S 0.00 2.10 -1.63", "S -1.60 4.67 1.56", "S -1.60 4.67 -1.56", "Mo 1.54 2.85 0.00", "S 3.12 1.80 1.53", "S 3.12 1.80 -1.54", "Mo -1.69 -2.76 0.00", "S 0.00 -3.60 1.54", "S 0.00 -3.60 -1.53", "Mo 1.69 -2.76 0.00", "S -3.25 -3.72 1.56", "S -3.25 -3.72 -1.56", "S -4.85 -0.95 1.56", "S -4.85 -0.95 -1.56", "Mo -3.24 -0.09 0.00", "S -1.82 -1.05 1.63", "S -1.82 -1.05 -1.63"], "top_of_the_path": ["Ne 0.00 0.00 -1.76", "Mo 3.26 -0.08 -0.12", "S -3.08 1.78 1.46", "S -3.16 1.83 -1.62", "S 1.60 -0.93 1.32", "S 2.11 -1.21 -1.84", "Mo -1.56 2.86 -0.11", "S 0.00 1.86 1.33", "S 0.00 2.43 -1.83", "S -1.58 4.60 1.56", "S -1.62 4.77 -1.56", "Mo 1.56 2.86 -0.11", "S 3.08 1.78 1.45", "S 3.16 1.83 -1.62", "Mo -1.70 -2.78 -0.12", "S 0.00 -3.55 1.45", "S 0.00 -3.65 -1.63", "Mo 1.70 -2.78 -0.12", "S -3.19 -3.67 1.56", "S -3.32 -3.79 -1.56", "S -4.77 -0.93 1.56", "S -4.93 -0.98 -1.56", "Mo -3.26 -0.08 -0.11", "S -1.61 -0.93 1.33", "S -2.11 -1.22 -1.84"]}, "run_times": ["r²SCAN+rVV10 relaxations of the perfect sheet's unit in VASP, at eight lattice constants (3 atoms): 1,317 s on 8 vCPUs (AMD EPYC).", "r²SCAN+rVV10 relaxation in VASP, with any trials of other spin states, 6 runs (80 to 81 atoms): 1,346 to 14,200 s each on 32 vCPUs (AMD EPYC, Intel Xeon).", "a search for resting places and paths, by the learned potential PET-MAD-S 1.6 (81 atoms): 331 s on 8 vCPUs (AMD EPYC).", "r²SCAN+rVV10 relaxation of one image across its path, in VASP, 19 runs (81 atoms): 291 to 915 s each on 16 vCPUs (AMD EPYC, Intel Xeon).", "r²SCAN+rVV10 search for a saddle in VASP, with the guest's vibrations and any trials of other spin states there (81 atoms): 2,881 s on 32 vCPUs (Intel Xeon).", "single points in VASP, with any trials of other spin states, by r²SCAN+rVV10, rev-vdW-DF2, RPBE+D3(0), 4 runs (80 to 81 atoms): 8,300 to 12,977 s each on 16 vCPUs (AMD EPYC).", "single points in VASP, with any trials of other spin states, by r²SCAN+rVV10, HSE06+D3(BJ), 4 runs (80 to 81 atoms): 4,185 to 16,602 s each on 32 vCPUs (AMD EPYC, Intel Xeon).", "single points in VASP, with any trials of other spin states, by r²SCAN+rVV10 (80 atoms): 3,051 s on 16 vCPUs (AMD EPYC).", "single points in VASP, with any trials of other spin states, by r²SCAN+rVV10, rev-vdW-DF2, RPBE+D3(0) (1 atoms): 279 s on 8 vCPUs (Intel Xeon).", "single points in VASP, with any trials of other spin states, by r²SCAN+rVV10, HSE06+D3(BJ) (1 atoms): 217 s on 8 vCPUs (AMD EPYC).", "single points in VASP, with any trials of other spin states, by r²SCAN+rVV10 (1 atoms): 58 s on 8 vCPUs (AMD EPYC)."]}